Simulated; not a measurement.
{"formula": "Ti2Rh3Ir3", "space_group": "Pmmm", "property": "optical response and colour of a metal", "method": {"name": "r²SCAN", "program": "dft", "known_error": "In our tests on 21 metals, its reflectance near 633 nm missed the measured one by 4 percentage points in the median, but by 19 to 28 in copper, TiN and AuAl₂, and in an earlier test by 38 in VN."}, "notes": ["The spectrum is that of independent particles, without local fields or spin–orbit coupling. The free electrons' damping isn't calculated, but taken as 0.1 eV. The transitions between bands are smeared by 0.1 eV, and their lifetimes, which would smooth peaks and dips, are left out.", "A reflectance is a flat surface's at normal incidence, and the colour is that of its mirror reflection in daylight. They and ε are means over polarisations. The film is free-standing and has that mean ε, and the sunlight is AM1.5G. The sphere is far smaller than the wavelength, and a value for a range is a mean over photon energy.", "The lowest plasmon is taken as the first energy at which ε₁ rises through zero with an ε₂ under 2, or under 5 if that zero is sharp. The strongest peak of energy loss can lie far higher. Over 8 eV ε₁ often grazes zero, so the plasmon can be many eV wide, and another zero could have counted. Its energy hasn't been tested against measurement."], "structure": {"cell": {"a": 3.833, "b": 3.834, "c": 7.681}, "sites": [["Ti", "2q", 0, 0, 0.2499], ["Rh", "1b", 0.5, 0, 0], ["Rh", "1d", 0.5, 0, 0.5], ["Rh", "1e", 0, 0.5, 0], ["Ir", "1g", 0, 0.5, 0.5], ["Ir", "2t", 0.5, 0.5, 0.25]], "relaxed_in": "r²SCAN", "starting_structure": "a calculated one from the Open Quantum Materials Database"}, "values": {"unscreened_plasma_energy_of_free_electrons_eV": 5.87, "least_unscreened_plasma_energy_over_polarisations_eV": 5.67, "polarisation_of_plasmon_and_onset": "none, as they are those of the mean ε", "lowest_plasmon_eV": 12.01, "interband_onset_eV": null, "reflectance_percent": {"450 nm": 67, "550 nm": 65, "633 nm": 62, "650 nm": 62}, "permittivity_at_633_nm": {"ε1": 13, "ε2": 43}, "interband_ε2": {"0.5 eV": 43, "0.75 eV": 32, "1 eV": 44, "1.25 eV": 44, "1.5 eV": 28, "2 eV": 43, "3 eV": 36, "5 eV": 7.5}, "colour_CIELAB": {"L*": 84, "a*": -1, "b*": -2, "C*": 2}, "sunlight_absorbed_by_an_opaque_piece_percent": 35, "daylight_through_a_10_nm_film_percent": 8, "width_of_hyperbolic_range_eV": 0.0, "absorption_of_a_small_sphere_in_water_um2_per_um3": {"400 to 700 nm": 5.9, "700 to 1350 nm": 3.5}, "mean_interband_ε2_from_800_to_2500_nm": 38}, "ground_state": {"method": "r²SCAN", "program": "dft", "energy_above_hull_meV_per_atom": 1, "magnetic_order": "none"}, "notes_on_the_results": {"notes": ["The free electrons' plasma energy is 5.87 eV (6.0 along a, 5.7 along b and 6.0 along c). The mean ε₁ first rises through zero at 0.93 eV, but with an ε₂ of 45 that is too damped to count as a plasmon. The lowest zero that is sharp, or has little loss, is the plasmon at 12.01 eV.", "Up to 8 eV, the mean ε₂ of the transitions between bands has local peaks of 47 at 1.1 eV and 47 at 2.2 eV. It is already over 1 at 0.3 eV, the lowest energy that is looked at, so no onset is given. A clear window, in which it stays under 1 just above the plasmon, is looked for only where the plasmon lies under 5 eV.", "At 633 nm, depending on the polarisation, it reflects 62% along a, 64% along b and 60% along c, a contrast of 5 points by the unrounded values.", "Between 0.5 and 5 eV, a small sphere of it in water absorbs with its most prominent peak at 1.52 eV, where its cross-section for each volume is 5.5 μm² per μm³ and ε is 1.0 + 23i for the polarisation that absorbs most. By 5 eV that cross-section has risen further, to 53. The sphere's plasmon needs ε₁ near −3.5 and a small ε₂.", "From 0.88 eV to 1.50 eV, ε₁ is negative for one polarisation and positive for another, and that is the widest of several such stretches. But to count as hyperbolic it has to be larger in size than ε₂ in both, and no such range is 0.05 eV wide. Within that stretch it comes nearest at 1.18 eV, where ε is −1.3 + 49i along a, 17 + 52i along b and −14 + 44i along c."]}, "run_times": {"this_property": ["r²SCAN single point with independent-particle optics (8 atoms, 512 k-points, 141 bands, k·p interpolation between the k-points): 3.0 min on 4 vCPUs (AMD EPYC)."]}}